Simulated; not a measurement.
{"formula": "AgVO3", "space_group": "Cm", "property": "point defect", "of": {"defect": "Ag vacancy", "site": ["Ag", "2a", 0.2973, 0, 0.9079]}, "method": {"name": "HSE06 supercell at one k-point, with the atoms held where r²SCAN left them after a search in PBEsol, and corrected for its size", "program": "VASP 6.6.1, with our DFT code for the band gap and the permittivities, and pydefect 0.10.1 for the correction", "known_error": "This sort of defect wasn't checked systematically, but donors' levels deeper than 0.1 eV were 0.3 eV from measured ones on average, and anion vacancies' 0.5 eV; it binds localised holes less deeply than our study in r²SCAN, by up to 2 eV in the widest gaps."}, "notes": ["In such a compound of V, HSE06's gap may be too wide as well as too narrow, and the levels' depths err with it.", "The remaining notes are on the crystal's structure and ground state.", "r²SCAN puts Cu's and Ag's filled d levels too high, so such a compound's gap is typically 0.8 to 1.5 eV too narrow, and can close."], "caution": "Some of these results are doubtful; see the notes after them.", "structure": {"cell": {"a": 18.106, "b": 3.553, "c": 8.012, "beta": 104.64}, "sites": [["Ag", "2a", 0, 0, 0], ["Ag", "2a", 0.0988, 0, 0.7311], ["Ag", "2a", 0.2973, 0, 0.9079], ["Ag", "2a", 0.5508, 0, 0.3697], ["V", "2a", 0.2294, 0, 0.4303], ["V", "2a", 0.4205, 0, 0.6383], ["V", "2a", 0.6772, 0, 0.0944], ["V", "2a", 0.8719, 0, 0.3021], ["O", "2a", 0.1428, 0, 0.4645], ["O", "2a", 0.2005, 0, 0.1529], ["O", "2a", 0.2894, 0, 0.6247], ["O", "2a", 0.3601, 0, 0.3651], ["O", "2a", 0.4279, 0, 0.8517], ["O", "2a", 0.5129, 0, 0.6302], ["O", "2a", 0.5852, 0, 0.104], ["O", "2a", 0.6712, 0, 0.8814], ["O", "2a", 0.7389, 0, 0.3607], ["O", "2a", 0.8126, 0, 0.1024], ["O", "2a", 0.8989, 0, 0.575], ["O", "2a", 0.9587, 0, 0.27]], "relaxed_in": "r²SCAN", "starting_structure": "a calculated one from the Materials Project"}, "values": {"host_band_gap_eV": 2.85, "stable_charges": [0, -1], "further_charges_may_be_stable": true, "transition_levels": [{"charges": "0/-1", "above_valence_band_eV": 0.47, "below_conduction_band_eV": 2.38}]}, "ground_state": {"method": "r²SCAN", "program": "our DFT code", "energy_above_hull_meV_per_atom": 0, "magnetic_order": "none"}, "notes_on_the_results": {"notes": ["Charges from +1 to −1 were calculated, in a supercell of 80 atoms whose images lie 10.5 Å apart. There, at one mean-value k-point, away from Γ, VASP relaxed 13 defect structures with PBEsol, and then, with r²SCAN, the best at each charge that the defect held. A relaxation stops, often at its first step in the second functional, once it is predicted to gain under 4 meV more in the first or 8 meV in the second, and that gain is counted. One that runs out of steps may have up to 50 meV left. The size correction (after Kumagai and Oba) uses a static permittivity of 11 to 22 by axis. Of three sites it is on the one that is lowest at a charge of −1, by 0.01 and 0.03 eV in PBEsol. Its other charges were started only there, and on another site its levels may differ. Of the four sites that Ag has, only three were calculated.", "VASP then ran HSE06 on three of the defect's structures and on the perfect cell, with the atoms held. Those are the states that were stable in r²SCAN or might become so, and the hybrid hasn't tested any other charge. The valence-band top is the perfect cell's highest level, moved by r²SCAN's step from its k-point to the true top, and the gap of 2.9 eV is HSE06's by our DFT code.", "As the Fermi level rises through the gap, the defect's charge goes from 0 to −1. (0/−1) lies 0.47 eV above the valence-band top and 2.38 eV below the conduction-band bottom. No positive state was found to be stable in the gap (but no starting structure put a second hole into the first one's distortion).", "Counting from the valence-band top, the study from r²SCAN's energies, in the same gap, has (0/−1) at 0.56 eV. That study's energy at a charge of 0 isn't plain r²SCAN's, whose self-interaction tends to spread a carrier. The trapped hole's energy is taken from its orbital, as calculated in the same structure without that carrier.", "At a charge of −1, its 4 nearest O (at first 2.24 to 2.52 Å away) move about 0.1 Å outwards. At a charge of 0, with one unpaired electron and 41% of the atoms' spin on one Ag, its 4 nearest O (at first 2.24 to 2.52 Å away) move about 0.1 Å outwards.", "At a charge of 0, HSE06 leaves a force of 0.8 eV/Å, net of any in the perfect cell, on an atom, so that state might gain up to some tenths of an eV by relaxing. At a charge of 0 a carrier has a wide orbital, which in so small a cell gains up to 0.13 eV too much by exchange with itself, so it may be bound that much less. With self-interaction taken out, the study in r²SCAN traps a hole 0.56 eV from the valence-band top, at a charge of 0. Methods can differ by half an eV or more on such a carrier, even on one structure."]}, "run_times": {"this_property": ["Our DFT code, r²SCAN single point (20 atoms, 60 k-points): 25 s on 4 vCPUs (AMD EPYC).", "Our DFT code, HSE06 single point with band energies (20 atoms, 60 k-points, bands at 4 k-points): 3.6 min on 16 vCPUs (AMD EPYC).", "Our DFT code, r²SCAN single point with band energies (20 atoms, 96 k-points, bands at 4 k-points): 27 s on 4 vCPUs (AMD EPYC).", "Our DFT code, r²SCAN DFPT Γ-point phonons, permittivity and Born charges with their ground state (20 atoms, 80 k-points, further k-points of its own for the field's response): 7 s on one H100 GPU.", "pydefect, finite-size charge corrections, 18 runs: 2 to 5 s each on 4 vCPUs, summing to 44 s.", "Its runs, timed or not, include those on the perfect crystal, and the semilocal search for the defect's structures."]}}